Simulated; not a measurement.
{"formula": "ZrNbO4F", "space_group": "P222_1", "property": "band gap under pressure", "method": {"name": "r²SCAN, from cells of slightly less and more volume with the shape and atoms relaxed, at 0 K", "program": "dft", "known_error": "In our tests of r²SCAN on nine mostly stiff crystals without moments, the gap's dE/d ln V was on average 1.0 eV from the measured one and its dE/dP 7 meV per GPa, though a soft crystal's error per GPa can be many times that."}, "notes": ["The remaining notes are on the crystal's structure and ground state.", "In a wide-gap oxide of Ti, V, Nb, Ta, Mo or W, the gap in r²SCAN is typically 0 to 15% below the measured edge of absorption, by our tests."], "caution": "Some of these results are doubtful; see the notes after them.", "values": {"gap_slope_with_pressure_meV_per_GPa": -0.5, "gap_slope_with_log_volume_eV": 0.07, "least_direct_gap_slope_with_log_volume_eV": 0.12, "hydrostatic_bulk_modulus_GPa": 149}, "structure": {"cell": {"a": 4.147, "b": 6.215, "c": 7.241}, "sites": [["Zr", "2c", 0, 0.4548, 0.25], ["Nb", "2a", 0.9051, 0, 0], ["O", "2a", 0.4809, 0, 0], ["O", "2c", 0, 0.1103, 0.25], ["O", "4e", 0.0151, 0.3097, 0.5554], ["F", "2d", 0.5, 0.4361, 0.25]], "relaxed_in": "r²SCAN", "starting_structure": "a calculated one, made by putting other elements into a structure from the Materials Project or the Crystallography Open Database and relaxing it with the learned potential PET-OMat"}, "ground_state": {"method": "r²SCAN", "program": "dft", "energy_above_hull_meV_per_atom": 37, "band_gap_eV": 3.6, "magnetic_order": "none"}, "notes_on_the_results": {"notes": ["With 2% less and more volume (steps of 0.02 in ln V), and the shape and atoms relaxed, the pressure changes by +3.15 and −2.80 GPa, which is a bulk modulus of 149 GPa. Each 1% of volume changes a by 0.42%, b by 0.19% and c by 0.39%.", "The r²SCAN gap changes by +2 meV when squeezed and by +5 meV when stretched, so dE/d ln V is 0.07 eV and dE/dP is −0.5 meV per GPa. The two sides differ, so that slope is rough.", "The least direct gap changes by 0 meV when squeezed and by +5 meV when stretched, so its dE/d ln V is 0.12 eV and its dE/dP is −0.8 meV per GPa. The two sides differ, so that slope is rough.", "A slope of under 1 eV in the volume is within the method's error, so even its sign is unsure."]}, "run_times": {"this_property": ["r²SCAN relaxation in a fixed cell, 8 runs (14 atoms, 210 k-points): from 11 s (3 steps) to 26 s (6 steps) on 16 vCPUs (AMD EPYC), summing to 2.2 min.", "r²SCAN single point with band energies, 3 runs (14 atoms): from 18 s (54 k-points, bands at 59 k-points) to 19 s (48 k-points, bands at 55 k-points) on 4 vCPUs (AMD EPYC), summing to 55 s.", "Together these used 38 vCPU-minutes."]}}